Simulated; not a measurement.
{"formula": "SrNiIrAs2", "space_group": "I-4m2", "property": "relaxed structure and formation energy", "method": {"name": "r²SCAN", "program": "dft", "known_error": "On magnetic metals in our tests, it missed measured formation enthalpies by 0.08 eV per atom and volumes by 2% on average. Its competing phases and elements may have used any of our builds. Put on one zero, their energies agreed within 0.13 meV per atom in nine of ten, but about one magnetic run in fifty ended in another state."}, "notes": ["A learned potential took the relaxation's first steps, and DFT finished it. No distortion of lower symmetry was looked for, except any that an order of spins or orbitals brings, so the crystal may be unstable against one.", "The values with spin–orbit coupling rest on a further run, with no atom moved and the spins started along c. All the others leave it out.", "The hull is built from a list of measured and predicted phases of these elements, in the same method. Most of those were relaxed by a learned potential and then loosely by DFT, which in a few left the potential's cell as it was.", "In our tests the cohesive energies of 22 transition metals missed by 0.4 eV per atom on average, and a compound carries its elements' errors in proportion.", "The states at the Fermi level are averaged over about 0.1 eV.", "Our list of phases has no other structure of this formula, so none was compared.", "r²SCAN can give a metal moments that are too large, or that the real one lacks, and can choose the wrong order."], "caution": "Some of these results are doubtful; see the notes after them.", "values": {"formation_energy_eV_per_atom": -0.664, "energy_above_hull_meV_per_atom": 67, "cohesive_energy_eV_per_atom": 4.53, "band_gap_eV": 0.0, "states_at_fermi_level_per_eV_per_atom": 0.56, "unenhanced_sommerfeld_coefficient_mJ_per_K2_per_mol_of_atoms": 1.33, "density_g_per_cm3": 8.36, "volume_Å3_per_atom": 19.4, "magnetic_order": "ferromagnetic", "kind_of_order_is_decided_in_this_method": false, "net_moment_μB_per_formula_unit": 1.0, "formation_energy_with_spin_orbit_eV_per_atom": -0.659, "band_gap_with_spin_orbit_eV": 0.0, "states_at_fermi_level_with_spin_orbit_per_eV_per_atom": 0.58, "dimensions_of_bonding": 3, "is_polar": false, "nearest_neighbours_Å": {"Ir–As": 2.42, "Ni–As": 2.42, "Sr–As": 3.29}, "neighbours": {"Sr": "8 As at 3.29 Å [SrAs₈ cube]", "Ni": "4 As at 2.42 Å and 4 Ir at 2.84 Å [NiAs₄ tetrahedron]", "Ir": "4 As at 2.42 Å and 4 Ni at 2.84 Å [IrAs₄ tetrahedron]", "As": "2 Ni at 2.42 Å, 2 Ir at 2.42 Å and 4 Sr at 3.29 Å"}, "shortest_distances_of_other_pairs_Å": {"Sr–Ni": 3.62, "Sr–Ir": 3.62}, "lowest_mixture_of_other_formulas": [{"formula": "SrIr2As2", "space_group": "P3_221", "share_of_atoms": 0.467, "formation_energy_eV_per_atom": -0.725, "structure_is_by_analogy": true}, {"formula": "SrNi5As3", "space_group": "Cmcm", "share_of_atoms": 0.36, "formation_energy_eV_per_atom": -0.551, "structure_is_from": "the Materials Project"}, {"formula": "SrAs", "space_group": "P-62m", "share_of_atoms": 0.133, "formation_energy_eV_per_atom": -1.291, "structure_is_from": "the Materials Project"}, {"formula": "IrAs2", "space_group": "P2_1/c", "share_of_atoms": 0.04, "formation_energy_eV_per_atom": -0.555, "structure_is_from": "the Materials Project"}], "energy_above_that_mixture_meV_per_atom": 67}, "structure": {"cell": {"a": 4.01, "c": 12.069}, "sites": [["Sr", "2a", 0, 0, 0], ["Ni", "2c", 0, 0.5, 0.25], ["Ir", "2d", 0, 0.5, 0.75], ["As", "4e", 0, 0, 0.3623]], "relaxed_in": "r²SCAN", "before_relaxation": {"source": "a calculated one from the Alexandria database", "space_group": "I-4m2", "cell": {"a": 4.114, "c": 11.709}, "sites": [["Sr", "2a", 0, 0, 0], ["Ni", "2c", 0, 0.5, 0.25], ["Ir", "2d", 0, 0.5, 0.75], ["As", "4e", 0, 0, 0.3616]]}}, "notes_on_the_results": {"notes": ["Another state ties with parallel spins, which are shown by convention.", "Through its 8 As, Sr shares faces with 4 Sr, edges with 4 Sr, 4 Ni and 4 Ir, and corners with 8 Ni and 8 Ir. Through its 4 As, Ni shares edges with 4 Sr and 4 Ir, and corners with 8 Sr and 4 Ni (Ni–As–Ni 112°). Through its 4 As, Ir shares edges with 4 Sr and 4 Ni, and corners with 8 Sr and 4 Ir (Ir–As–Ir 112°).", "The formation energy is relative to fcc Sr (ferromagnetic in r²SCAN, unlike the real metal; the moments lower that metal by about 8 meV per Sr atom), ferromagnetic fcc Ni, fcc Ir and black As (not its usual form).", "The magnetic order is undecided, since the lowest states are too close to rank with confidence."]}, "run_times": {"relaxation_and_ground_state": ["The learned potential PET-OMat, first guess at the structure, which DFT may not use (5 atoms): 7 s on 4 vCPUs (Intel Xeon).", "r²SCAN single point, 14 runs: from 7 s (5 atoms, 288 k-points, light settings) to 39 s (10 atoms, 432 k-points, spin-polarised) on 4 vCPUs (AMD EPYC), summing to 4.8 min.", "r²SCAN single point, 2 runs (20 atoms, spin-polarised, light settings): 20 s (108 k-points) and 25 s (72 k-points) on 16 vCPUs (AMD EPYC).", "r²SCAN relaxation (5 atoms, 400 k-points, spin-polarised, 6 steps): 34 s on 4 vCPUs (AMD EPYC).", "r²SCAN single point with band energies (5 atoms, 864 k-points, bands at 187 k-points, spin-polarised): 19 s on 16 vCPUs (AMD EPYC).", "r²SCAN single point with density of states (5 atoms, 243 k-points, 1,944-point k-mesh for the density of states, spin-polarised): 33 s on 4 vCPUs (AMD EPYC).", "r²SCAN+SOC single point with density of states (5 atoms, 243 k-points, 1,944-point k-mesh for the density of states): 29 s on 16 vCPUs (AMD EPYC).", "Together these used 49 vCPU-minutes."]}}